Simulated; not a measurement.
{"formula": "TaO(PO4)", "space_group": "Pnma", "property": "core-level binding energy in X-ray photoemission", "of": {"line": "O 1s"}, "method": {"name": "HSE06 without the valence electrons' spin–orbit coupling, with a core electron taken out of one atom in a supercell of 56 atoms, and the valence electrons relaxed (ΔSCF)", "program": "dft", "known_error": "In our tests without moments, this calculation in HSE06 missed 25 measured lines of B to Ti by 0.45 eV on average, mostly on the low side."}, "notes": ["The hole leaves the supercell charged. The DFT code adds 0.62 eV for its periodic images, with the electrons' permittivity of 3.3 to 3.6 that it gives in r²SCAN.", "Counted from the valence band's top, an energy tells as much of that top as of the atom's charge, and a spectrum that is counted from the Fermi level would lie higher.", "The sites of O are numbered as the structure lists them, and a value without a site is the mean over its atoms.", "The energies are the calculation's own, with no measured line to set their scale. In the supercell, the DFT code's search for a lower state of the electrons was off. Satellites, vibrations and surfaces are left out.", "The remaining notes are on the crystal's structure and ground state.", "In a wide-gap oxide of Ti, V, Nb, Ta, Mo or W, the gap in r²SCAN is typically 0 to 15% below the measured edge of absorption, by our tests."], "structure": {"cell": {"a": 11.329, "b": 5.366, "c": 6.721}, "sites": [["Ta", "4c", 0.0625, 0.25, 0.1684], ["P", "4c", 0.346, 0.25, 0.9724], ["O", "4a", 0, 0, 0], ["O", "4c", 0.215, 0.25, 0.0295], ["O", "4c", 0.4186, 0.25, 0.1647], ["O", "8d", 0.1278, 0.5155, 0.3533]], "relaxed_in": "r²SCAN", "starting_structure": "a calculated one from the Materials Project"}, "values": {"binding_energy_from_the_valence_band_top_eV": 527.74, "binding_energy_from_the_valence_band_top_by_site_eV": {"O1": 526.83, "O2": 528.1, "O3": 528.04, "O4": 527.86}, "counted_from": "the valence band's top"}, "ground_state": {"method": "r²SCAN", "program": "dft", "energy_above_hull_meV_per_atom": 0, "magnetic_order": "none"}, "notes_on_the_results": {"notes": ["The same calculation in plain r²SCAN gives a mean of 529.15 eV. Part of that difference is the core's own, and alike in all of the element's crystals.", "The remaining notes are on the crystal's structure and ground state.", "The crystal's relaxation began in space group P2_1/m with 28 atoms in the primitive cell, and ended within 0.03 Å of the higher symmetry of space group Pnma."]}, "run_times": {"this_property": ["HSE06 single point (28 atoms, 18 k-points): 58 s on 16 vCPUs (Intel Xeon).", "r²SCAN DFPT permittivity and Born charges with their ground state (28 atoms, 24 k-points, 192-point k-mesh for the field's response in a reduced basis): 5.1 min on 16 vCPUs (AMD EPYC).", "pydefect, image-charge correction: 2 s on 4 vCPUs (Intel Xeon).", "HSE06 ΔSCF core-level binding energy from a ground state and a spin-polarised core-hole run, 2 runs (56 atoms, 9 k-points): 15 to 16 min each on 32 vCPUs (Intel Xeon).", "HSE06 ΔSCF core-level binding energy from a ground state and a spin-polarised core-hole run, 2 runs (56 atoms, 9 k-points): 20 to 22 min each on 16 vCPUs (Intel Xeon).", "r²SCAN single point (28 atoms, 18 k-points): 15 s on 4 vCPUs (Intel Xeon).", "r²SCAN ΔSCF core-level binding energy from a ground state and a spin-polarised core-hole run, 4 runs (56 atoms, 9 k-points): 48 to 83 s each on 16 vCPUs, summing to 4.3 min.", "Together these used 31 vCPU-hours."]}}